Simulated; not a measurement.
{"material": "amorphous SiO₂/largely crystalline HfO₂ with an oxide layer of 75% W and 25% Lu", "family": "dipole layers between amorphous silica and largely crystalline hafnia", "design": {"dopant": "Lu", "codopant": "W", "share": 75}, "added_cations_1e14_per_cm2": {"Lu": 1.81, "W": 5.44}, "method": "Learned potentials made this structure. NEP89 quenched the two films, and PET-MAD relaxed them, and then, with every mass set to 25 u, melted the middle of the stack at 5000 K, held it at 3200 K for 4.5 ps, cooled it to 1400 K in 9 ps and then to 100 K, and relaxed it. r²SCAN at 500 eV (PAW, Γ point, dipole correction) then relaxed it for up to 12 steps, towards 0.12 eV/Å. Atoms tagged 0 stayed where the potentials put them, and those tagged 2 moved as one body. The undoped stacks' and crystalline oxides' values were calculated beforehand in the DFT code, with the same PAW files. A threshold shift is the vacuum step of a blank, which is the same stack with a layer of HfO₂, less this stack's.", "check_against_measurements": "This method missed its check: for six elements, differences between mean shifts were 0.32 V off, where 0.25 was allowed and predicting no change gives 0.44. That supports a large change's direction, and not its size. The other quantities are unchecked. No measured shift was compared for Lu. No measured shift was compared for W.", "limits": "There is no silicon channel, gate metal or fixed charge, and the layer was put at the interface by hand. The potentials have no explicit long-range electrostatics. PET-MAD's energies favour large dipoles more than r²SCAN's do, so it probably exaggerates differences between layers. The slab's free faces can set its gap. The melt's height is fixed by an assumed volume for each oxide, which the added thickness mostly repeats.", "note": "This is one small glass. Its step scatters from glass to glass by 0.6 to 1.2 V, depending on the layer, so only the mean of many is a prediction. A state's shares are as the DFT code divides it among the atoms, and another division would give other shares.", "zero_of_the_shifts": "The blank only adds HfO₂ to HfO₂, which should shift nothing, yet its vacuum step lies 0.26 ± 0.05 V from that of the stack with no layer, for an unknown cause. So the zero of these shifts is unsure by about that much, and those from the blank were mostly more negative than the measured ones. This layer's mean shift is negative from the blank and positive from the stack with no layer, so the calculation doesn't show which way it moves a threshold.", "threshold_shift_of_all_cells_V": {"mean": -0.038, "standard_error": 0.074, "cells": 126, "mean_from_the_stack_with_no_layer": 0.243}, "r2SCAN": {"vacuum_step_hafnia_less_silica_eV": -1.71, "slab_gap_eV": 3.113, "highest_filled_state_shares": {"Si": 0.03, "O": 0.93, "Hf": 0.0, "W": 0.0, "Lu": 0.05}, "lowest_empty_state_shares": {"Si": 0.0, "O": 0.38, "Hf": 0.09, "W": 0.53, "Lu": 0.0}, "threshold_shift_V": 0.202, "largest_force_left_eV_per_angstrom": 0.764, "dopants": {"Lu": {"effective_coordination_number": 5.35, "oxygen_bond_angstrom": 2.185, "share_of_its_oxygens_on_Si": 0.55, "share_of_its_oxygens_on_Hf": 0.27}, "W": {"effective_coordination_number": 4.1, "oxygen_bond_angstrom": 1.812, "share_of_its_oxygens_on_Si": 0.19, "share_of_its_oxygens_on_Hf": 0.59}}, "Si_O_Si_bridges": 42, "oxygens_on_one_Si": 12, "O_O_bonds": 0}, "structure_from_the_learned_potentials": {"cell_angstrom": [10.5, 10.5, 30.0], "elements": "Si O O O O O O Si O Si O O Si O Si Si O O O O O O O Si O Si Si Si O Si O O Si O Si O O O Si Si O O O O O O Si Si O O O O O O Si Si O O O O O Si Si O O O O Si O Si O Si O Hf Hf O Hf Hf Hf O O Hf Hf O O Hf Hf O Hf O O O O O O O Hf O Hf Hf O O O Hf O O O O O O Hf O O Hf O O O Hf O O O Hf O O O Hf O Hf O O O O O O O Hf Hf O Hf Hf O O O O O O W W O O O O O W O O O O Lu O W O Lu O O O O O O W O W O", "tags": "00010101010100010110011010101001110000010110100111100011001011001011111012222121222122121121212221111221221122111111122222211221112121211221211111111111111111111111111111111", "positions_angstrom": [[4.192, 7.309, 6.15], [10.113, 2.678, 6.826], [5.676, 0.878, 5.028], [5.261, 4.521, 11.4], [7.445, 2.252, 6.533], [3.802, 7.505, 12.649], [2.158, 2.069, 6.304], [3.852, 8.462, 11.325], [2.629, 6.923, 5.922], [0.329, 0.743, 11.501], [1.363, 6.406, 8.251], [0.3, 6.471, 10.778], [7.486, 5.762, 8.484], [6.693, 7.176, 8.371], [5.198, 10.013, 5.847], [8.295, 0.311, 9.676], [8.448, 8.192, 6.283], [7.538, 5.244, 9.997], [9.384, 7.017, 13.063], [10.499, 6.681, 5.883], [5.989, 3.708, 5.16], [2.636, 5.441, 10.53], [6.134, 3.24, 14.181], [3.377, 1.341, 7.1], [9.368, 2.916, 14.946], [1.363, 6.176, 6.623], [7.869, 6.805, 13.65], [5.959, 2.256, 5.91], [4.458, 9.955, 11.735], [1.162, 3.162, 6.986], [6.44, 9.789, 6.868], [7.609, 3.437, 11.914], [1.688, 6.634, 9.9], [1.491, 6.37, 13.05], [8.837, 1.728, 7.131], [5.156, 6.067, 5.791], [8.263, 9.516, 8.686], [6.666, 4.734, 7.53], [5.213, 7.354, 8.988], [10.464, 4.029, 14.325], [4.788, 8.552, 5.244], [5.177, 1.933, 11.909], [4.786, 5.741, 9.244], [4.737, 2.256, 7.01], [6.835, 0.394, 10.439], [1.644, 3.34, 8.542], [6.424, 5.077, 5.936], [5.834, 0.408, 11.768], [9.572, 0.127, 10.663], [1.386, 3.349, 14.287], [10.174, 1.618, 12.711], [8.926, 6.031, 7.801], [8.643, 1.626, 8.738], [3.774, 10.405, 6.516], [4.06, 4.717, 10.239], [6.969, 4.79, 11.44], [4.245, 7.67, 7.748], [7.83, 5.786, 5.436], [5.136, 8.11, 10.362], [1.404, 4.589, 6.3], [10.108, 4.589, 12.792], [0.048, 6.106, 12.376], [8.938, 6.659, 6.29], [8.978, 0.225, 6.518], [1.399, 10.349, 12.284], [2.813, 1.052, 8.597], [2.54, 8.018, 10.359], [2.332, 2.293, 9.541], [1.266, 1.799, 10.617], [3.019, 6.353, 13.513], [7.053, 6.043, 12.469], [8.029, 9.513, 7.076], [7.757, 6.91, 20.413], [9.546, 1.551, 24.545], [4.298, 9.384, 23.444], [0.799, 7.946, 24.969], [6.047, 1.549, 24.546], [3.902, 3.095, 19.458], [9.546, 6.8, 24.544], [4.326, 9.52, 21.235], [2.548, 8.268, 23.152], [7.796, 9.387, 23.448], [2.547, 6.797, 24.541], [2.406, 4.469, 19.262], [0.793, 5.505, 24.911], [0.797, 4.134, 23.443], [9.53, 5.905, 20.907], [7.792, 5.507, 24.918], [2.654, 0.322, 20.855], [0.896, 9.864, 21.31], [7.798, 2.7, 24.971], [7.616, 4.158, 17.438], [6.047, 3.02, 23.156], [5.765, 0.083, 15.458], [7.798, 7.949, 24.972], [4.296, 7.946, 24.97], [7.795, 4.137, 23.446], [9.753, 1.915, 20.242], [7.745, 8.237, 18.753], [6.062, 0.302, 20.842], [10.252, 5.275, 15.332], [2.547, 3.017, 23.151], [4.295, 2.696, 24.97], [4.404, 8.327, 19.333], [7.792, 0.258, 24.92], [9.535, 0.298, 22.961], [3.249, 7.371, 17.949], [5.786, 4.141, 19.357], [0.799, 2.696, 24.969], [2.542, 0.293, 22.959], [2.407, 5.702, 20.869], [7.795, 9.871, 21.381], [0.806, 6.863, 20.792], [6.127, 5.511, 20.772], [4.2, 6.828, 20.608], [6.092, 9.481, 19.28], [7.047, 1.829, 19.928], [0.797, 9.384, 23.443], [9.545, 8.272, 23.156], [6.042, 0.297, 22.96], [0.793, 0.255, 24.913], [4.297, 4.135, 23.443], [2.543, 5.543, 22.959], [3.313, 10.042, 16.378], [0.899, 6.06, 17.41], [6.047, 6.798, 24.545], [6.041, 5.546, 22.958], [9.617, 0.031, 20.702], [2.061, 2.104, 20.3], [0.714, 4.34, 21.328], [4.297, 0.255, 24.916], [9.327, 9.144, 19.339], [6.048, 8.271, 23.157], [4.202, 4.314, 21.287], [9.534, 5.547, 22.959], [9.778, 1.476, 16.563], [0.511, 3.208, 19.532], [9.546, 3.022, 23.156], [2.547, 1.548, 24.543], [9.492, 5.066, 17.158], [4.296, 5.504, 24.914], [4.438, 1.508, 20.594], [7.781, 4.537, 21.36], [10.359, 3.176, 17.509], [5.888, 7.017, 18.465], [8.252, 6.685, 17.5], [6.85, 2.703, 18.315], [2.011, 7.212, 16.692], [2.83, 9.834, 19.036], [1.109, 8.69, 16.702], [6.848, 0.299, 13.017], [9.772, 4.904, 19.233], [5.13, 5.167, 16.484], [6.366, 6.346, 16.592], [2.875, 6.789, 15.101], [7.361, 8.329, 13.933], [7.535, 5.998, 15.053], [7.925, 1.534, 17.448], [8.174, 2.018, 13.345], [7.719, 9.179, 16.856], [7.199, 9.706, 15.22], [5.702, 7.773, 15.869], [1.672, 1.331, 13.859], [2.778, 1.894, 17.878], [3.673, 2.125, 14.014], [3.635, 3.157, 10.047], [0.311, 0.532, 18.078], [1.082, 0.822, 15.778], [8.582, 0.42, 15.053], [2.133, 0.316, 17.38], [3.782, 4.9, 13.438], [4.734, 3.229, 13.187], [5.23, 2.281, 17.811]]}, "structure_after_r2SCAN": {"cell_angstrom": [10.5, 10.5, 30.0], "elements": "Si O O O O O O Si O Si O O Si O Si Si O O O O O O O Si O Si Si Si O Si O O Si O Si O O O Si Si O O O O O O Si Si O O O O O O Si Si O O O O O Si Si O O O O Si O Si O Si O Hf Hf O Hf Hf Hf O O Hf Hf O O Hf Hf O Hf O O O O O O O Hf O Hf Hf O O O Hf O O O O O O Hf O O Hf O O O Hf O O O Hf O O O Hf O Hf O O O O O O O Hf Hf O Hf Hf O O O O O O W W O O O O O W O O O O Lu O W O Lu O O O O O O W O W O", "tags": "00010101010100010110011010101001110000010110100111100011001011001011111012222121222122121121212221111221221122111111122222211221112121211221211111111111111111111111111111111", "positions_angstrom": [[4.192, 7.309, 6.15], [10.113, 2.678, 6.826], [5.676, 0.878, 5.028], [5.284, 4.546, 11.36], [7.445, 2.252, 6.533], [3.802, 7.606, 12.653], [2.158, 2.069, 6.304], [3.839, 8.506, 11.294], [2.629, 6.923, 5.922], [0.358, 0.722, 11.515], [1.363, 6.406, 8.251], [0.307, 6.497, 10.683], [7.486, 5.762, 8.484], [6.693, 7.176, 8.371], [5.198, 10.013, 5.847], [8.317, 0.313, 9.672], [8.448, 8.192, 6.283], [7.571, 5.284, 9.992], [9.461, 7.029, 12.955], [10.499, 6.681, 5.883], [5.989, 3.708, 5.16], [2.661, 5.472, 10.509], [6.196, 3.325, 14.096], [3.377, 1.341, 7.1], [9.297, 3.135, 14.807], [1.363, 6.176, 6.623], [7.954, 6.845, 13.523], [5.959, 2.256, 5.91], [4.436, 10.018, 11.648], [1.162, 3.162, 6.986], [6.44, 9.789, 6.868], [7.641, 3.387, 11.74], [1.716, 6.659, 9.863], [1.551, 6.384, 12.914], [8.837, 1.728, 7.131], [5.156, 6.067, 5.791], [8.263, 9.516, 8.686], [6.666, 4.734, 7.53], [5.213, 7.354, 8.988], [10.582, 4.046, 14.184], [4.788, 8.552, 5.244], [5.179, 1.995, 11.856], [4.798, 5.736, 9.208], [4.737, 2.256, 7.01], [6.848, 0.427, 10.417], [1.644, 3.34, 8.542], [6.424, 5.077, 5.936], [5.793, 0.474, 11.687], [9.593, 0.121, 10.657], [1.416, 3.213, 14.201], [10.175, 1.544, 12.732], [8.926, 6.031, 7.801], [8.643, 1.626, 8.738], [3.774, 10.405, 6.516], [4.067, 4.728, 10.209], [6.989, 4.77, 11.393], [4.245, 7.67, 7.748], [7.83, 5.786, 5.436], [5.132, 8.102, 10.367], [1.404, 4.589, 6.3], [10.212, 4.581, 12.652], [0.11, 6.113, 12.264], [8.938, 6.659, 6.29], [8.978, 0.225, 6.518], [1.437, 10.303, 12.266], [2.813, 1.052, 8.597], [2.548, 8.05, 10.324], [2.33, 2.293, 9.546], [1.277, 1.784, 10.625], [3.036, 6.426, 13.489], [7.097, 5.97, 12.47], [8.029, 9.513, 7.076], [7.54, 7.042, 20.075], [9.408, 1.697, 24.188], [4.16, 9.531, 23.087], [0.661, 8.092, 24.611], [5.908, 1.696, 24.188], [3.776, 3.24, 19.15], [9.408, 6.947, 24.187], [4.142, 9.649, 20.887], [2.41, 8.414, 22.794], [7.657, 9.534, 23.09], [2.409, 6.943, 24.184], [2.292, 4.634, 18.91], [0.655, 5.651, 24.554], [0.659, 4.28, 23.085], [9.372, 6.024, 20.53], [7.654, 5.653, 24.56], [2.499, 0.476, 20.501], [0.743, 10.022, 20.923], [7.66, 2.846, 24.614], [7.662, 3.881, 17.109], [5.909, 3.166, 22.799], [5.47, -0.138, 15.233], [7.66, 8.095, 24.615], [4.158, 8.092, 24.613], [7.657, 4.283, 23.088], [9.58, 2.128, 20.051], [7.57, 8.376, 18.439], [5.92, 0.424, 20.527], [10.505, 5.346, 15.16], [2.409, 3.164, 22.793], [4.156, 2.842, 24.613], [4.238, 8.471, 19.014], [7.654, 0.404, 24.563], [9.397, 0.444, 22.603], [2.888, 7.374, 17.895], [5.708, 4.26, 19.002], [0.661, 2.842, 24.612], [2.404, 0.439, 22.602], [2.25, 5.874, 20.496], [7.683, 9.985, 21.004], [0.648, 7.008, 20.425], [5.991, 5.611, 20.464], [4.126, 6.959, 20.288], [5.939, 9.62, 18.963], [6.897, 2.029, 19.87], [0.659, 9.53, 23.086], [9.407, 8.418, 22.799], [5.904, 0.443, 22.603], [0.655, 0.401, 24.555], [4.158, 4.281, 23.086], [2.405, 5.689, 22.601], [2.92, 10.686, 15.677], [0.333, 6.499, 17.331], [5.909, 6.944, 24.187], [5.903, 5.692, 22.601], [9.479, 0.191, 20.268], [1.968, 2.289, 20.023], [0.6, 4.508, 20.978], [4.159, 0.401, 24.558], [9.189, 9.277, 18.893], [5.91, 8.417, 22.799], [4.084, 4.434, 20.929], [9.396, 5.693, 22.602], [9.473, 1.741, 16.448], [0.37, 3.308, 19.216], [9.408, 3.168, 22.799], [2.409, 1.694, 24.186], [9.291, 5.161, 16.777], [4.158, 5.65, 24.557], [4.284, 1.611, 20.252], [7.651, 4.673, 21.025], [10.338, 3.387, 17.219], [5.594, 7.335, 17.937], [7.93, 6.606, 17.42], [6.767, 2.697, 18.167], [1.721, 7.292, 16.563], [2.765, 10.042, 18.582], [1.175, 8.933, 16.468], [6.792, 0.324, 12.961], [9.55, 4.952, 18.921], [5.25, 5.094, 16.239], [6.222, 6.493, 16.272], [2.723, 6.845, 15.066], [7.408, 8.368, 13.653], [7.768, 6.106, 15.0], [7.827, 1.345, 17.568], [8.205, 2.074, 13.237], [7.511, 8.989, 16.422], [7.027, 9.784, 14.871], [5.432, 7.584, 15.189], [1.798, 1.166, 13.935], [2.604, 2.141, 17.527], [3.741, 2.224, 14.004], [3.625, 3.171, 10.049], [0.249, 0.902, 18.043], [0.57, 0.851, 15.648], [8.263, 0.66, 15.024], [1.925, 0.563, 17.081], [3.831, 4.994, 13.436], [4.764, 3.314, 13.148], [5.167, 2.221, 17.63]]}, "run_times": ["melt and quench of 2 cells with the learned potential PET-MAD, 64 runs (173 atoms): 2,756 to 6,761 s each on 4 vCPUs (AMD EPYC, Intel Xeon).", "r²SCAN relaxation, 127 runs (173 atoms): 136 to 1,190 s each on 16 vCPUs (AMD EPYC, Intel Xeon).", "HSE06 single point, 4 runs (173 atoms): 491 to 932 s each on 16 vCPUs (AMD EPYC, Intel Xeon)."]}